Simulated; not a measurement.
{"property": "hyperfine couplings of a paramagnetic defect, as ESR and ENDOR would see them", "host": "wurtzite AlN", "formula": "AlN", "defect": "Li on a site of Al next to Mg on a site of Al", "symbol": "Li_Al–Mg_Al", "charge": -1, "spin_S": "1", "method": "Every coupling is calculated by DFT, and not measured, in the plane-wave PAW program VASP 6.6.1 (a patched build), with the tensors as in Szász, Hornos, Marsman and Gali (Phys. Rev. B 88, 075202). Each is under its method's name: the screened hybrid HSE06; DD-PBE0, an unscreened hybrid with a share of 1/ε∞ = 0.236 of exact exchange (with ε∞ from r²SCAN in our DFT code); the meta-GGA r²SCAN; or the GGA PBEsol. With less exact exchange a trapped carrier tends to spread further. The cell has 160 sites, on r²SCAN's lattice from our DFT code, with the Γ point alone, a cutoff of 435 eV and the PAW files Al_GW, Li_sv_GW, Mg_pv and N. The starting structure and the spin came from an earlier search over sites, shapes and spins, in r²SCAN and HSE06 in our DFT code. HSE06 relaxed it at that spin, aiming at forces under 0.05 eV/Å. Each method was then made self-consistent at that one structure and spin, from HSE06's orbitals. To show the one k-point's error, which is probably smaller in the hybrids, PBEsol was also run on a 2×2×2 Monkhorst–Pack mesh. The contact term includes VASP's perturbative term for the core's polarisation at N, which VASP finds with a GGA's potential in every method. It leaves out the frozen core's polarisation at Al and Mg. No zero-field splitting is given, since this method can't give one for spins on heavier atoms or on separate anions. The calculation is scalar-relativistic, with no spin–orbit coupling, and so has no g shift and no orbital term. It has no vibrations either. Nuclear spins, moments and abundances are from EasySpin's table, after Stone (IAEA INDC(NDS)-0658 and 0650).", "lab_check": "For nuclei other than transition-metal guests' own, the method passed its check against 73 measured couplings of 45 centres: HSE06's median error in a coupling's size was 7%, with 65 within 30%. DD-PBE0's was 7%, r²SCAN's 10% and PBEsol's 19%. HSE06's median error in 16 measured quadrupole couplings' sizes was 8%, and 58 of 71 centres had the point group of their source's model. Signs weren't checked, and many of the measured values were read from abstracts or from others' tables. Another 8 measured centres have no finished calculation.", "known_error": "In tests in HSE06 on a few centres, the largest coupling of the atom with the most spin changed by up to 7% in a cell twice as large (5 centres, in SiC, AlN, Si₃N₄ and HfO₂), by up to 3% with a higher cutoff and finer grids (9 centres), and by under 1% when relaxed further (10). In the first two of those tests, weaker couplings changed by up to 11% and 6%. All of those were at the Γ point. For five more centres in smaller cells of InGaZnO₄, In₂O₃ and ZnO, three of them at a mean-value point, the higher cutoff and finer grids changed none by over 4%. In narrower gaps the spin reaches further, and the errors are larger: for Se⁺ in Si, in PBEsol, 512 sites on a mesh changed the nearest Si's coupling by about 20%, and a weaker one by over a factor of two. Each PAW file was tested on a few small radicals or free ions, against all-electron X2C in PySCF in the same functional, with the coupling's operator by our own code. Each isotope below has VASP's error in a for the worst test with s-like spin, and for the worst with pure p or d spin, whose a comes from polarisation alone, where there was such a test. Those errors are percentages of the all-electron HSE06 value, and a positive one lies on the side away from zero. With p or d spin, much of r²SCAN's and PBEsol's difference from HSE06 in a is this error in the core's treatment, so b and the atoms' spins compare the functionals more fairly. The field gradients weren't tested in that way. Quadrupole couplings of B, Zn, Ga, Ge and In may be somewhat off. Searching 61 defects again, with three times the random moves, found a lower state at 7 of their 183 stable charges (4%).", "definitions": "Couplings are for H = S·A·I, with the state's whole spin S, and include the sign of the isotope's magnetic moment. The isotropic part a is the contact term. The axial part b is half of the dipolar principal value of largest size, so an axial tensor has a + 2b along its axis and a − b across it. At g = 2, 28.0 MHz splits a line by 1 mT. Vzz is the electric field gradient's principal value of largest size, and η is |Vxx − Vyy|/|Vzz|. In the methods other than HSE06, b and Vzz are from the principal values whose axes lie nearest to HSE06's. An atom's spin is the net spin, in electrons, of all the space that is nearer to it than to any other atom, so a vacancy's is shared among its neighbours. The parts by angular momentum are those within its PAW sphere, which misses much of a diffuse orbital and can take in some of a neighbour's. Places are in Å from the defect's middle. They and the axes are in the Cartesian frame of the primitive cell below. A small v is a vacancy.", "notes": ["The quadrupole coupling of Al may be somewhat too small, through its PAW file.", "The quadrupole coupling of Li may be somewhat too large. "], "structure_in_HSE06": {"in_words": "One Li lies on a 4-fold site of Al, with 4 N at 1.92 to 2.23 Å. One Mg lies on a 4-fold site of Al, with 4 N at 2.01 to 2.05 Å. Those two atoms are 3.21 Å apart.", "atoms_as_element_x_y_z_spin": ["Li -0.85 -0.49 -1.27 0.07", "Mg 0.85 0.49 1.27 0.00", "N -0.74 -2.34 -1.78 0.06", "N -2.39 0.53 -1.78 0.06", "N 2.48 -0.52 0.68 0.00", "N 0.79 2.41 0.68 0.00", "N -0.87 -0.50 0.88 0.77", "N 0.79 0.46 3.33 0.04", "N 1.02 0.59 -1.83 0.76"]}, "spin_on_all_atoms_by_element": {"HSE06": {"Al": 0.0, "Li": 0.07, "Mg": 0.0, "N": 1.92}, "DD-PBE0": {"Al": 0.01, "Li": 0.07, "Mg": 0.0, "N": 1.92}, "r²SCAN": {"Al": 0.0, "Li": 0.06, "Mg": 0.0, "N": 1.94}, "PBEsol": {"Al": 0.04, "Li": 0.06, "Mg": 0.01, "N": 1.9}, "PBEsol on the mesh": {"Al": 0.04, "Li": 0.06, "Mg": 0.01, "N": 1.9}}, "isotopes": {"⁷Li": {"I": "3/2", "γ/2π_MHz/T": 16.548, "Q_barn": -0.04, "natural_abundance_percent": 92.41, "tests_on_radicals": {"with s-like spin": {"all_electron_a_in_HSE06_MHz": 385, "VASP's_error_percent": {"HSE06": -5, "r²SCAN": -7, "PBEsol": -4}}}}, "²⁵Mg": {"I": "5/2", "γ/2π_MHz/T": -2.608, "Q_barn": 0.199, "natural_abundance_percent": 10.0, "tests_on_radicals": {"with s-like spin": {"all_electron_a_in_HSE06_MHz": -177, "VASP's_error_percent": {"HSE06": 0, "r²SCAN": -6, "PBEsol": 0}}, "VASP's_error_in_b_in_HSE06_percent": 1}}, "¹⁴N": {"I": "1", "γ/2π_MHz/T": 3.078, "Q_barn": 0.02044, "natural_abundance_percent": 99.632, "tests_on_radicals": {"with s-like spin": {"all_electron_a_in_HSE06_MHz": 127, "VASP's_error_percent": {"HSE06": 2, "r²SCAN": 13, "PBEsol": 5}}, "with pure p spin": {"all_electron_a_in_HSE06_MHz": 26.2, "VASP's_error_percent": {"HSE06": 6, "r²SCAN": 67, "PBEsol": 22}}, "VASP's_error_in_b_in_HSE06_percent": 3}}, "²⁷Al": {"I": "5/2", "γ/2π_MHz/T": 11.103, "Q_barn": 0.1466, "natural_abundance_percent": 100.0, "tests_on_radicals": {"with s-like spin": {"all_electron_a_in_HSE06_MHz": 640, "VASP's_error_percent": {"HSE06": -1, "r²SCAN": -5, "PBEsol": 0}}, "with pure p spin": {"all_electron_a_in_HSE06_MHz": -118, "VASP's_error_percent": {"HSE06": 4, "r²SCAN": 11, "PBEsol": -4}}, "VASP's_error_in_b_in_HSE06_percent": 0}}}, "about_the_shells": "No symmetry was imposed on the runs. The approximate point group has those of the crystal's operations that keep the nearby atoms within 0.07 Å (0.2 Å in a flexible network, if its bonds match), and the main spins and their couplings within 15%, in HSE06 or on a mesh if one was run. Spins and tensors are averaged over it, since the supercell and its k-point often have less symmetry than the defect. Where they split like nuclei by more than that, the group found is too low. A shell is the nuclei of one element that lie about as far from the defect's middle and whose principal values match within about 5% of the largest, by symmetry or by chance. Its values are their mean, and its place, neighbours and axis are those of one of them. Only the defect's own atoms, those with the most spin and the most strongly coupled are given, and none that lies nearly as close to the defect's image in the next cell. The values are for one frozen structure, whose spin can be gathered on fewer atoms than ESR finds. A real centre that hops or tunnels between like distortions shows their average, and one on another of the host's sites may differ.", "approximate_point_group": "Cs", "shells": [{"nucleus": "⁷Li", "count": 1, "role": "the defect's own", "place_Å": "-0.85 -0.49 -1.27", "from_the_nearest_atom_with_the_most_spin_Å": 2.15, "neighbours": "4 N at 1.92 to 2.23 Å", "spin_on_each_atom": {"HSE06": 0.071, "DD-PBE0": 0.071, "r²SCAN": 0.063, "PBEsol": 0.059, "PBEsol on the mesh": 0.06}, "spin_in_its_sphere_in_HSE06": {"s": -0.001, "p": 0.008}, "isotropic_a_MHz": {"HSE06": -3.87, "DD-PBE0": -3.99, "PBEsol": -6.72, "PBEsol on the mesh": -6.56}, "axial_b_MHz": {"HSE06": -1.75, "DD-PBE0": -1.74, "r²SCAN": -1.59, "PBEsol": -1.14, "PBEsol on the mesh": -1.17}, "principal_values_in_HSE06_MHz": [-7.37, -3.37, -0.87], "axis_of_b_in_HSE06": "-0.50 0.87 0.00", "quadrupole_coupling_eQVzz/h_MHz": {"HSE06": 0.39, "DD-PBE0": 0.39, "r²SCAN": 0.37, "PBEsol": 0.3, "PBEsol on the mesh": 0.31}, "η_in_HSE06": 0.49}, {"nucleus": "²⁵Mg", "count": 1, "role": "the defect's own", "place_Å": "0.85 0.49 1.27", "from_the_nearest_atom_with_the_most_spin_Å": 2.02, "neighbours": "4 N at 2.01 to 2.05 Å", "spin_on_each_atom": {"HSE06": 0.003, "DD-PBE0": 0.003, "r²SCAN": 0.002, "PBEsol": 0.005, "PBEsol on the mesh": 0.005}, "spin_in_its_sphere_in_HSE06": {"s": -0.001, "d": 0.002}, "isotropic_a_MHz": {"HSE06": 1.76, "DD-PBE0": 1.75, "r²SCAN": 1.75, "PBEsol": 1.56, "PBEsol on the mesh": 1.47}, "axial_b_MHz": {"HSE06": -0.31, "DD-PBE0": -0.31, "r²SCAN": -0.28, "PBEsol": -0.3, "PBEsol on the mesh": -0.31}, "principal_values_in_HSE06_MHz": [2.13, 2.03, 1.14], "axis_of_b_in_HSE06": "0.86 0.50 0.07", "quadrupole_coupling_eQVzz/h_MHz": {"HSE06": 5.57, "DD-PBE0": 5.53, "r²SCAN": 5.81, "PBEsol": 5.93, "PBEsol on the mesh": 5.88}, "η_in_HSE06": 0.71}, {"nucleus": "¹⁴N", "count": 1, "place_Å": "1.02 0.59 -1.83", "from_the_nearest_atom_with_the_most_spin_Å": 3.48, "neighbours": "3 Al at 1.90 to 1.91 Å and 1 Li at 2.23 Å", "spin_on_each_atom": {"HSE06": 0.761, "DD-PBE0": 0.757, "r²SCAN": 0.703, "PBEsol": 0.568, "PBEsol on the mesh": 0.579}, "spin_in_its_sphere_in_HSE06": {"s": 0.017, "p": 0.496}, "isotropic_a_MHz": {"HSE06": 10.4, "DD-PBE0": 10.1, "r²SCAN": 20.6, "PBEsol": 6.6, "PBEsol on the mesh": 6.76}, "core's_part_of_a_in_HSE06_MHz": -17.4, "axial_b_MHz": {"HSE06": 17.6, "DD-PBE0": 17.6, "r²SCAN": 16.6, "PBEsol": 13.0, "PBEsol on the mesh": 13.2}, "principal_values_in_HSE06_MHz": [45.7, -7.38, -7.18], "axis_of_b_in_HSE06": "0.82 0.47 -0.31", "quadrupole_coupling_eQVzz/h_MHz": {"HSE06": 5.59, "DD-PBE0": 5.57, "r²SCAN": 5.11, "PBEsol": 3.94, "PBEsol on the mesh": 4.06}, "η_in_HSE06": 0.02}, {"nucleus": "¹⁴N", "count": 1, "role": "the one with the most spin in HSE06", "place_Å": "-0.87 -0.50 0.88", "neighbours": "2 Al at 1.85 Å, 1 Mg at 2.02 Å and 1 Li at 2.15 Å", "spin_on_each_atom": {"HSE06": 0.765, "DD-PBE0": 0.763, "r²SCAN": 0.726, "PBEsol": 0.632, "PBEsol on the mesh": 0.638}, "spin_in_its_sphere_in_HSE06": {"s": 0.017, "p": 0.502}, "isotropic_a_MHz": {"HSE06": 9.44, "DD-PBE0": 9.17, "r²SCAN": 20.1, "PBEsol": 6.91, "PBEsol on the mesh": 7.04}, "core's_part_of_a_in_HSE06_MHz": -17.6, "axial_b_MHz": {"HSE06": 17.3, "DD-PBE0": 17.3, "r²SCAN": 16.5, "PBEsol": 12.6, "PBEsol on the mesh": 12.8}, "principal_values_in_HSE06_MHz": [44.1, -8.57, -7.25], "axis_of_b_in_HSE06": "0.19 0.11 0.98", "quadrupole_coupling_eQVzz/h_MHz": {"HSE06": 5.95, "DD-PBE0": 5.94, "r²SCAN": 5.53, "PBEsol": 4.28, "PBEsol on the mesh": 4.32}, "η_in_HSE06": 0.14}, {"nucleus": "²⁷Al", "count": 2, "place_Å": "-0.77 -2.30 1.30", "from_the_nearest_atom_with_the_most_spin_Å": 1.85, "neighbours": "4 N at 1.85 to 1.91 Å", "spin_on_each_atom": {"HSE06": -0.001, "DD-PBE0": -0.001, "r²SCAN": -0.003, "PBEsol": 0.002, "PBEsol on the mesh": 0.002}, "spin_in_its_sphere_in_HSE06": {"s": -0.003, "p": -0.005, "d": 0.004}, "isotropic_a_MHz": {"HSE06": -14.4, "DD-PBE0": -14.3, "r²SCAN": -14.5, "PBEsol": -11.4, "PBEsol on the mesh": -11.5}, "axial_b_MHz": {"HSE06": 0.56, "DD-PBE0": 0.57, "r²SCAN": 0.46, "PBEsol": 0.64, "PBEsol on the mesh": 0.65}, "principal_values_in_HSE06_MHz": [-15.1, -14.9, -13.3], "axis_of_b_in_HSE06": "0.00 1.00 -0.07", "quadrupole_coupling_eQVzz/h_MHz": {"HSE06": 4.4, "DD-PBE0": 4.4, "r²SCAN": 4.37, "PBEsol": 4.46, "PBEsol on the mesh": 4.44}, "η_in_HSE06": 0.41}, {"nucleus": "²⁷Al", "count": 2, "place_Å": "2.43 -0.49 -1.15", "from_the_nearest_atom_with_the_most_spin_Å": 3.87, "neighbours": "4 N at 1.84 to 1.90 Å", "spin_on_each_atom": {"HSE06": -0.002, "DD-PBE0": -0.002, "r²SCAN": -0.004, "PBEsol": 0.0, "PBEsol on the mesh": 0.0}, "spin_in_its_sphere_in_HSE06": {"s": -0.003, "p": -0.005, "d": 0.004}, "isotropic_a_MHz": {"HSE06": -13.3, "DD-PBE0": -13.2, "r²SCAN": -13.1, "PBEsol": -10.2, "PBEsol on the mesh": -9.96}, "axial_b_MHz": {"HSE06": 0.58, "DD-PBE0": 0.58, "r²SCAN": 0.43, "PBEsol": 0.38, "PBEsol on the mesh": 0.37}, "principal_values_in_HSE06_MHz": [-14.1, -13.7, -12.2], "axis_of_b_in_HSE06": "0.73 -0.61 0.30", "quadrupole_coupling_eQVzz/h_MHz": {"HSE06": 5.53, "DD-PBE0": 5.52, "r²SCAN": 5.05, "PBEsol": 4.77, "PBEsol on the mesh": 4.77}, "η_in_HSE06": 0.39}, {"nucleus": "²⁷Al", "count": 1, "place_Å": "0.81 0.47 -3.73", "from_the_nearest_atom_with_the_most_spin_Å": 5.0, "neighbours": "4 N at 1.87 to 1.91 Å", "spin_on_each_atom": {"HSE06": 0.0, "DD-PBE0": 0.0, "r²SCAN": -0.001, "PBEsol": 0.003, "PBEsol on the mesh": 0.003}, "spin_in_its_sphere_in_HSE06": {"s": -0.003, "p": -0.005, "d": 0.004}, "isotropic_a_MHz": {"HSE06": -11.9, "DD-PBE0": -11.8, "r²SCAN": -11.7, "PBEsol": -8.73, "PBEsol on the mesh": -8.88}, "axial_b_MHz": {"HSE06": 0.62, "DD-PBE0": 0.62, "r²SCAN": 0.51, "PBEsol": 0.51, "PBEsol on the mesh": 0.53}, "principal_values_in_HSE06_MHz": [-12.6, -12.4, -10.6], "axis_of_b_in_HSE06": "0.30 0.18 0.94", "quadrupole_coupling_eQVzz/h_MHz": {"HSE06": 5.62, "DD-PBE0": 5.61, "r²SCAN": 5.07, "PBEsol": 4.45, "PBEsol on the mesh": 4.49}, "η_in_HSE06": 0.39}, {"nucleus": "¹⁴N", "count": 2, "place_Å": "-0.74 -2.34 -1.78", "from_the_nearest_atom_with_the_most_spin_Å": 3.23, "neighbours": "3 Al at 1.82 to 1.85 Å and 1 Li at 1.92 Å", "spin_on_each_atom": {"HSE06": 0.062, "DD-PBE0": 0.064, "r²SCAN": 0.087, "PBEsol": 0.118, "PBEsol on the mesh": 0.113}, "spin_in_its_sphere_in_HSE06": {"s": 0.003, "p": 0.046}, "isotropic_a_MHz": {"HSE06": 2.48, "DD-PBE0": 2.45, "r²SCAN": 3.72, "PBEsol": 2.29, "PBEsol on the mesh": 2.29}, "core's_part_of_a_in_HSE06_MHz": -1.63, "axial_b_MHz": {"HSE06": 1.35, "DD-PBE0": 1.37, "r²SCAN": 1.85, "PBEsol": 2.38, "PBEsol on the mesh": 2.32}, "principal_values_in_HSE06_MHz": [5.18, 1.56, 0.72], "axis_of_b_in_HSE06": "0.24 0.80 0.54", "quadrupole_coupling_eQVzz/h_MHz": {"HSE06": -0.53, "DD-PBE0": -0.53, "r²SCAN": -0.5, "PBEsol": -0.51, "PBEsol on the mesh": -0.48}, "η_in_HSE06": 0.32}], "agreement_between_methods": {"about": "Each is against HSE06. The overlap is 1 − Σ|s − s′|/Σ(|s| + |s′|) over all atoms, and is 1 where their spins are the same. The counts and the mean are over the shells above that have a principal value of 5 MHz or more in HSE06, and the mean is of the changes' sizes, in the principal value whose axis lies nearest to that of HSE06's largest. DD-PBE0 has nearly HSE06's share of exact exchange in this host, so their agreement is little test.", "DD-PBE0": {"overlap_of_the_atoms'_spins": 1.0, "shells_with_the_same_sign_of_a": "7 of 7", "same_strongest_shell": true, "mean_change_in_the_largest_principal_value_percent": 1}, "r²SCAN": {"overlap_of_the_atoms'_spins": 0.94, "shells_with_the_same_sign_of_a": "6 of 6", "same_strongest_shell": true, "mean_change_in_the_largest_principal_value_percent": 15}, "PBEsol": {"overlap_of_the_atoms'_spins": 0.83, "shells_with_the_same_sign_of_a": "7 of 7", "same_strongest_shell": true, "mean_change_in_the_largest_principal_value_percent": 27}}, "host_crystal": {"space_group": "P6_3mc", "primitive_cell_Å": ["3.1071 0.0000 0.0000", "-1.5536 2.6908 0.0000", "0.0000 0.0000 4.9789"], "supercell_matrix": [[-4, 0, 0], [1, -2, 2], [2, 5, 0]], "nearest_image_Å": 12.4}, "run_times": ["a rough start in PBEsol or PBEsol+U, an HSE06 relaxation, and the couplings in HSE06 and then in the three other methods, and in PBEsol on a mesh, in VASP (160 atoms): 2,958 s on 16 vCPUs (AMD EPYC)."]}